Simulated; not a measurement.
{"title": "Selective deposition: a molecule's loss from a full layer of SiMe₃(NMe₂) [(dimethylamino)trimethylsilane] on bare Ta(110), by heat", "notation": "A star marks what is bound to the surface. Where an atom or a bond is called the face's, it may be the layer's.", "scope": "Only a few sorts of loss were searched, and “the by-product” is whatever leaves the layer. The molecule's going back as it came isn't among them. What a scission leaves on the metal wasn't followed further.", "series": [{"series": "Selective deposition: a molecule's loss from a layer of SiMe₃(NMe₂) [(dimethylamino)trimethylsilane] on each surface, by heat", "what_changes": "the surface"}, {"series": "Selective deposition: a molecule's loss from a layer of each inhibitor on bare Ta(110), by heat", "what_changes": "the inhibitor"}], "method": {"slab": "The slab was cut from the bulk crystal, with 4 atomic layers. The lowest 2 are held at the bulk's places. It carries a layer of SiC₅H₁₄N from SiMe₃(NMe₂), held by C–Ta and N–Ta bonds (SiMe₃(NMe₂) → SiC₅H₁₄N* + ½ H₂), with 2 in the cell, or 1.6 per nm². Learned potentials proposed that packing, and it's full by our own criterion. For each sort of loss up to three molecules were tried, from the half that the potential finds better held (or the nearest pairs, for a disulfide), and the easiest is given. A weaker one may go sooner, and the last ones later. For this record DFT relaxed all but the 32 held atoms of the slab's 106 (Ta₆₄Si₂C₁₀H₂₈N₂), in a periodic cell of 11.41 by 11.41 Å at 109° (1.23 nm²) that is 27.5 Å high.", "dft": "Plane-wave PAW DFT, with a cutoff of 510 eV (around which the plane waves fade out), a 3×3 mesh of k-points shifted from Γ by 0.5 and 0.5 of a step, Gaussian smearing of 0.2 eV and a dipole correction. Structures were converged on r²SCAN+rVV10's own forces, to 0.03 eV/Å unless a doubt says otherwise, by our optimiser, in which a learned potential only chooses the next point. Each energy is then a single point with a search for lower electronic states, magnetic ones included. The values in optB88-vdW, rev-vdW-DF2 and RPBE are such single points on r²SCAN+rVV10's structures, and not those methods' own minima or saddles. RPBE has no dispersion term, so can put a state that dispersion binds, as it does a large adsorbed molecule, far too high.", "search_for_reactions": "The sorts of reaction were chosen by rule, from the molecule's groups and the face's sites. Each was searched with the potential PET-MAD (PET-MAD-S 1.6, learned from r²SCAN without spin), with D3(BJ) added, from many conformers at a few sites of each kind, by climbing from half-made bonds and by driving them. DFT followed the likeliest paths of the likeliest sorts, going by their tops and by how firmly their products are held. A product is its own path's, and a lower one may lie at another site. A saddle has a negative curvature in DFT, and was followed down on both sides. No barrier was searched for between the layer and a path's own start. A lower path, or another reaction altogether, may exist.", "warnings": "The optimiser's points go through the program's interface for dynamics, which can warn of a trajectory's energy whenever the search jumps to an unrelated structure. A real change of electronic state at a given structure shows against its single point, and is then listed as a doubt.", "states": "All of these are r²SCAN+rVV10's, unless a key names another method. An atom's number is its place in the cell, and a bonded neighbour is any atom within about 1.3 times the sum of the covalent radii, which at a saddle can be a mere contact. Energies count from the surface before the step, with any arriving gas far away. An imaginary wavenumber is from DFT's curvature along a direction that the optimiser's model gave, so its size is a lower limit. The dipole is the whole cell's, and is positive where its positive end is on top. Positions are those of the molecule and the atoms that hold it, with the vacuum along +z."}, "known_errors": ["This method's transition states missed our check against measurements: r²SCAN+rVV10 put 18 of 19, mostly of small molecules on silicon and metals, lower against the gas than experiments do, and was off by 0.38 eV on average (76% of their mean size, or 3.7 decades in a rate at 250 °C), and rev-vdW-DF2 by 0.30 eV (59%). A second check judged r²SCAN+rVV10's mean errors by pass marks that we fixed beforehand. Its measurements are mostly of small molecules, and its desorptions mostly of weakly bound ones, near 200 K. The 55 free-energy barriers to desorption from metals were 22% off, mostly too high, which passes, but is no better than guessing one value for all (rev-vdW-DF2 was 30% off, mostly too low, and misses). Without Au and Ag r²SCAN+rVV10's error is 32%, which would miss. The 31 on bare oxides and graphite were 18% off, which passes (rev-vdW-DF2 was 29% off, and misses). The 20 prefactors of desorption were 1.5 decades off, mostly too high, which only just passes, but is no better than guessing one value for all. The 16 free-energy barriers to a first reaction on metals were 26% off, mostly too low, which misses (rev-vdW-DF2 was 26% off, mostly too low, and misses). The 14 free-energy barriers to a layer's decomposition on metals were 51% off, mostly too high, which misses, and is no better than guessing one value for all (rev-vdW-DF2 was 50% off, and misses). The worst was four times too high, in a perfect layer that left its fragments no free site, and 3 more layers gave no value. The 10 chances that a precursor reacts at a collision were 4.2 decades off, too high in 8, which misses, and is no better than guessing one value for all (rev-vdW-DF2 was 4.0 decades off, too high in 8, and misses). About half of those references are our estimates from the dose that saturates a face, whereas the calculation is for its best site. The 12 chances that H₂ or CH₄ reacts at a collision with a metal were 1.6 decades off, too high in 12, which passes (rev-vdW-DF2 was 1.0 decades off, too high in 10, and passes). The 43 full layers' densities were 27% off, which misses. On metals the outcome was right for 42 of 43 molecules that react on heating, and 18 of 27 that leave whole, which misses. Another 5 of its slowest cases hadn't ended. No rate was checked for a precursor of Mo, Ru or Hf, on a native oxide, or for any precursor on a layer.", "Outside the rates, energies are electronic ones, extrapolated to no smearing, with no zero-point, thermal or entropy terms and no spin–orbit coupling. They hold for this slab and coverage, and the slab's size wasn't varied for this case.", "The layer is one small, perfect patch, and its neighbours' rearranging adds noise to every energy. A molecule beside a gap, a step or an earlier loss may go much sooner. One that has made further bonds to the face or to its neighbours, which this layer leaves out, may go much later.", "These are calculated steps on ideal slabs, and no forecast of whether or where a film grows, even where the methods agree. A rule that we built on such steps called 22 of 50 published cases of selective deposition rightly (44%), where always saying “no selectivity” gets 25."], "doubts": ["Only the scission of one of each molecule's Si–C bonds was searched. Its other bonds may part far sooner.", "Some of these results are doubtful; see the notes after them."], "reactions": [{"sort": "Si–C scission", "equation": "C₅H₁₄NSi* → CH₂* + C₄H₁₂NSi*", "reacting_bonds": {"where_the_path's_search_began": "with the Si brought to a Ta atom bonded to one C and ten Ta, for the first molecule that was tried", "bonds_to_break": ["Si65–C66"], "pairs_that_the_search_drew_together": ["Si65–Ta58"], "bonds_free_to_break_or_stay": ["N78–Ta57"]}, "outcome": "One saddle was found on the path.", "doubts": ["Some of these results are doubtful; see the notes after them."], "values": [{"quantity": "energy of the highest saddle, from the surface before it", "eV": {"r²SCAN+rVV10": 0.54, "optB88-vdW": 0.36, "rev-vdW-DF2": 0.41, "RPBE": 0.4}, "agreement": "The slab's 3 methods with dispersion agree on the sign, and span 0.18 eV, or 33% of r²SCAN+rVV10's value. RPBE, without dispersion, has the same sign as r²SCAN+rVV10."}, {"quantity": "reaction energy with all the products on the surface, from the surface before it", "eV": {"r²SCAN+rVV10": -0.89, "optB88-vdW": -0.77, "rev-vdW-DF2": -0.81, "RPBE": -0.7}, "agreement": "The slab's 3 methods with dispersion agree on the sign, and span 0.12 eV, or 13% of r²SCAN+rVV10's value. RPBE, without dispersion, has the same sign as r²SCAN+rVV10."}], "states": [{"state": "the path's start", "is": "a minimum", "energy_eV": 0.0, "lengths_Å": {"Si65–C66": 1.86, "Si65–Ta58": 3.64, "N78–Ta57": 2.44}}, {"state": "the saddle", "is": "a saddle", "energy_eV": 0.54, "lengths_Å": {"Si65–C66": 1.94, "Si65–Ta58": 3.95, "N78–Ta57": 3.4}, "imaginary_wavenumber_per_cm": 34, "bonded_neighbours_Å": {"Ta57": "C66 2.27, 10 Ta at 2.75 to 3.33, Si65 3.07", "Ta58": "H68 2.15, C66 2.49, 10 Ta at 2.81 to 3.31", "Si65": "C73 1.87, C69 1.88, C66 1.94, N78 1.88, Ta57 3.07", "C66": "H67 1.12, H68 1.13, Si65 1.94, Ta57 2.27, Ta58 2.49, Ta53 2.59", "N78": "C79 1.49, C77 1.49, Si65 1.88, Ta61 2.40"}, "bader_charges_e": {"Ta57": 0.22, "Ta58": 0.14, "Si65": 2.87, "C66": -1.33, "N78": -1.46}, "work_function_eV": 2.98, "dipole_e_Å": 1.39, "other_bonds_since_the_reactants": "Ta61–N78 formed"}, {"state": "the path's end", "is": "a minimum", "energy_eV": -0.89, "lengths_Å": {"Si65–C66": 3.94, "Si65–Ta58": 4.82, "N78–Ta57": 3.8}, "bonded_neighbours_Å": {"Ta57": "Si65 2.72, C66 2.73, 10 Ta at 2.82 to 3.32", "Ta58": "C66 2.17, H68 2.25, 10 Ta at 2.81 to 3.37", "Si65": "N78 1.87, C73 1.90, C69 1.91, Ta57 2.72, Ta60 2.84, Ta61 2.86", "C66": "H67 1.11, H68 1.11, Ta58 2.17, Ta53 2.18, Ta54 2.64, Ta57 2.73", "N78": "C79 1.47, C77 1.47, Si65 1.87, Ta61 2.30"}, "bader_charges_e": {"Ta57": 0.27, "Ta58": 0.24, "Si65": 1.64, "C66": -1.08, "N78": -1.47}, "work_function_eV": 3.06, "dipole_e_Å": 1.33, "other_bonds_since_the_reactants": "Ta60–Si65, Ta61–Si65 and Ta61–N78 formed"}], "positions_Å": {"the saddle": "Ta53 -4.74 5.38 12.96; Ta57 -1.88 5.36 12.84; Ta58 -2.85 8.09 12.94; Ta61 0.84 5.32 13.21; Si65 -1.54 5.76 15.86; C66 -2.96 6.25 14.62; H67 -3.85 5.78 15.10; H68 -3.10 7.33 14.94; C69 -2.32 4.51 17.01; C73 -1.31 7.37 16.79; C77 1.23 5.91 16.27; N78 0.20 5.14 15.52; C79 0.36 3.74 15.97", "the path's end": "Ta53 -4.77 5.34 12.91; Ta54 -5.67 8.05 12.91; Ta57 -1.89 5.36 12.94; Ta58 -2.82 8.08 12.90; Ta60 -0.94 2.69 12.96; Ta61 0.94 5.32 13.21; Si65 -0.84 4.37 15.25; C66 -3.83 6.75 14.29; H67 -4.31 6.05 15.01; H68 -3.36 7.46 15.00; C69 -0.87 2.62 16.03; C73 -1.85 5.28 16.57; C77 1.00 6.24 16.27; N78 0.90 5.00 15.49; C79 1.85 4.04 16.08"}, "notes_on_the_results": {"doubts": ["Its top has no imaginary vibration among the atoms that were moved, so it's very flat, or needs more of the face to move."]}}], "rates": {"about": "Rates are by transition-state theory, from each named method's energies on r²SCAN+rVV10's structures, with a value for each temperature. The spread is the range of the methods' logarithms. rev-vdW-DF2 and optB88-vdW are close kin, so their agreement shows little. Gases are ideal, with their translation, rigid rotation, symmetry number and spin. Estimated vibrations come from a rule of ours, which turns a gas's rigid motions into soft vibrations and is fitted to calculated ones, so their prefactors are only typical ones. On 919 calculated states, most of them outside that fit, it misses the free energy's thermal part by 12% on average (about 13-fold in a rate at 280 °C), and by far more with bulky ligands, so it's shifted to match a like calculated state where there is one. “At once” marks a constant over kT/h, about 10¹³ s⁻¹, where this theory fails and no spread is given. A reaction's rate is how fast an unreacted site is converted for good, if that were its only reaction. A product can fall back until its by-product leaves, or until a further step uses it up, which is assumed to take a second. Only the time that a site spends unreacted is counted, so a rate can exceed that step's. Tunnelling, other conformers and a weakly bound molecule's free gliding are left out, so the spread isn't the whole error. These are single steps on an ideal face, and not rates of growth.", "celsius": [150, 250, 350, 450], "reactions": [{"equation": "C₅H₁₄NSi* → CH₂* + C₄H₁₂NSi*", "note": "By r²SCAN+rVV10 at 350 °C its product mostly falls back, so its rate rests on the assumed further step, and would be higher if that is quicker, as when its parts move apart on the metal or one of them desorbs.", "vibrations": "estimated", "over_its_transition_state": {"log10_prefactor_per_second_at_250_C": 13.5, "arrhenius_activation_energy_eV_at_250_C": {"r²SCAN+rVV10": 0.53, "rev-vdW-DF2": 0.4, "optB88-vdW": 0.35}, "log10_rate_constant_per_second": {"r²SCAN+rVV10": [7.1, 8.3, 9.2, 9.8], "rev-vdW-DF2": [8.7, 9.6, 10.2, 10.7], "optB88-vdW": [9.3, 10.1, 10.6, 11.0], "spread": [2.2, 1.8, 1.4, 1.2]}}, "log10_reverse_rate_constant_per_second": {"r²SCAN+rVV10": [-3.5, -0.2, 2.0, 3.6], "rev-vdW-DF2": [-0.9, 1.8, 3.7, 5.1], "optB88-vdW": [0.1, 2.6, 4.4, 5.6], "spread": [3.6, 2.8, 2.4, 2.0]}, "log10_rate_of_first_reaching_its_product_per_site_per_second": {"r²SCAN+rVV10": [7.1, 8.3, 9.2, 9.8], "rev-vdW-DF2": [8.7, 9.6, 10.2, 10.7], "optB88-vdW": [9.3, 10.1, 10.6, 11.0], "spread": [2.2, 1.8, 1.4, 1.2]}, "log10_rate_per_site_per_second": {"r²SCAN+rVV10": [7.1, 8.1, 7.2, 6.2], "rev-vdW-DF2": [8.7, 7.8, 6.5, 5.6], "optB88-vdW": [8.9, 7.4, 6.3, 5.4], "spread": [1.8, 0.7, 0.9, 0.8]}}]}, "notes_on_the_results": {"doubts": ["In C₅H₁₄NSi* → CH₂* + C₄H₁₂NSi* nothing was followed to the gas. Its products lie where the path ended, which may be far above their lowest places. So the molecule may decompose nearly as fast as it crosses that top."]}, "run_times": ["r²SCAN+rVV10 relaxation, with the learned potential PET-MAD choosing the steps (106 atoms): 279 s on 16 vCPUs (AMD EPYC).", "r²SCAN+rVV10 single point, with a search for lower electronic states, 4 runs (106 atoms): 1,633 to 2,991 s each on 16 vCPUs (AMD EPYC, Intel Xeon).", "search for the step's paths with the learned potential PET-MAD and D3(BJ) (106 atoms): 2,260 s on 32 vCPUs (Intel Xeon).", "r²SCAN+rVV10 search for saddles and their ends in the DFT code, with the learned potential PET-MAD choosing the steps (106 atoms): 5,029 s on 16 vCPUs (AMD EPYC).", "rev-vdW-DF2 single point, with a search for lower electronic states (106 atoms): 1,270 s on 16 vCPUs (Intel Xeon).", "optB88-vdW single point, with a search for lower electronic states (106 atoms): 1,272 s on 16 vCPUs (Intel Xeon).", "RPBE single point, with a search for lower electronic states (106 atoms): 864 s on 16 vCPUs (AMD EPYC).", "rev-vdW-DF2 single points on 2 structures in the DFT code, with a search for lower electronic states (106 atoms): 2,282 s on 16 vCPUs (Intel Xeon).", "optB88-vdW single points on 2 structures in the DFT code, with a search for lower electronic states (106 atoms): 2,835 s on 16 vCPUs (Intel Xeon).", "RPBE single points on 2 structures in the DFT code, with a search for lower electronic states (106 atoms): 2,433 s on 16 vCPUs (Intel Xeon).", "r²SCAN+rVV10 force constants by finite differences in the DFT code, 2 runs (106 atoms): 12,921 to 18,921 s each on 16 vCPUs (Intel Xeon)."]}